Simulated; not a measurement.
{"formula": "Sc6Sb5Te", "space_group": "C2/m", "property": "relaxed structure and formation energy", "method": {"name": "r²SCAN+rVV10", "program": "dft", "known_error": "On compounds with a large volume per atom in our tests, it missed measured formation enthalpies by 0.06 eV per atom and volumes by 1.7% on average. Its competing phases and elements may have used one too. Put on one zero, their energies agreed within 0.13 meV per atom in nine of ten, but about one magnetic run in fifty ended in another state."}, "notes": ["A learned potential took the relaxation's first steps, and DFT finished it. No distortion of lower symmetry was looked for, except any that an order of spins or orbitals brings, so the crystal may be unstable against one.", "The values with spin–orbit coupling rest on a further run, with no atom moved. All the others leave it out.", "The hull is built from a list of measured and predicted phases of these elements, in the same method. Most of those were relaxed by a learned potential and then loosely by DFT, which in a few left the potential's cell as it was.", "In our tests the cohesive energies of 22 transition metals missed by 0.4 eV per atom on average, and a compound carries its elements' errors in proportion.", "The states at the Fermi level are averaged over about 0.1 eV.", "A label such as Sc1 counts that element's sites, in the structure's order.", "The formation energy is relative to hcp Sc (ferromagnetic in r²SCAN+rVV10, unlike the real metal; the moments lower it by about 40 meV per atom), rhombohedral Sb and trigonal Te.", "Our list of phases has no other structure of this formula, so none was compared."], "values": {"formation_energy_eV_per_atom": -1.189, "energy_above_hull_meV_per_atom": 0, "cohesive_energy_eV_per_atom": 4.67, "band_gap_eV": 0.0, "states_at_fermi_level_per_eV_per_atom": 0.23, "unenhanced_sommerfeld_coefficient_mJ_per_K2_per_mol_of_atoms": 0.54, "density_g_per_cm3": 5.54, "volume_Å3_per_atom": 25.13, "magnetic_order": "none", "formation_energy_with_spin_orbit_eV_per_atom": -1.189, "band_gap_with_spin_orbit_eV": 0.0, "states_at_fermi_level_with_spin_orbit_per_eV_per_atom": 0.23, "dimensions_of_bonding": 3, "is_polar": false, "nearest_neighbours_Å": {"Sc–Sb": 2.88, "Sc–Te": 2.97}, "neighbours": {"Sc1": "5 Sb (1 at 2.88, 2 at 2.92 and 2 at 2.93 Å) and 1 Te at 2.97 Å", "Sc2": "5 Sb (1 at 2.90, 2 at 2.92 and 2 at 2.93 Å) and 1 Te at 2.98 Å", "Sb1": "6 Sc (2 at 2.88 and 4 at 2.93 Å) [octahedron]", "Sb2": "6 Sc (2 at 2.90, 2 at 2.92 and 2 at 2.93 Å) [octahedron]", "Sb3": "6 Sc (4 at 2.92 and 2 at 2.93 Å) [octahedron]", "Te": "6 Sc (2 at 2.97 and 4 at 2.98 Å) [TeSc₆ octahedron]"}, "lowest_mixture_of_other_formulas": [{"formula": "Sc5Sb4Te", "space_group": "I4/m", "share_of_atoms": 0.833, "formation_energy_eV_per_atom": -1.197, "structure_is_by_analogy": true}, {"formula": "ScSb", "space_group": "Fm-3m", "share_of_atoms": 0.167, "formation_energy_eV_per_atom": -1.13, "structure_is_from": "the Materials Project"}], "energy_above_that_mixture_meV_per_atom": -3}, "structure": {"cell": {"a": 7.171, "b": 12.435, "c": 7.171, "beta": 109.44}, "sites": [["Sc", "4i", 0.2449, 0, 0.7521], ["Sc", "8j", 0.2457, 0.1696, 0.2463], ["Sb", "2a", 0, 0, 0], ["Sb", "4g", 0, 0.3355, 0], ["Sb", "4h", 0, 0.1671, 0.5], ["Te", "2d", 0, 0.5, 0.5]], "relaxed_in": "r²SCAN+rVV10", "before_relaxation": {"source": "a calculated one from the Alexandria database", "space_group": "C2/m", "cell": {"a": 7.212, "b": 12.482, "c": 7.212, "beta": 109.45}, "sites": [["Sc", "4i", 0.2451, 0, 0.7518], ["Sc", "8j", 0.2461, 0.1692, 0.2465], ["Sb", "2a", 0, 0, 0], ["Sb", "4g", 0, 0.3354, 0], ["Sb", "4h", 0, 0.1672, 0.5], ["Te", "2d", 0, 0.5, 0.5]]}}, "notes_on_the_results": {"notes": ["The relaxed crystal is itself among the listed phases, one from Alexandria.", "No lower state came from starting with parallel spins. The first, coarse run had moments, which died in the relaxation."]}, "run_times": {"relaxation_and_ground_state": ["The learned potential PET-MAD, first guess at the structure, which DFT may not use (12 atoms): 19 s on 4 vCPUs (AMD EPYC).", "r²SCAN+rVV10 single point (12 atoms, 36 k-points, spin-polarised): 14 s on 4 vCPUs (AMD EPYC).", "r²SCAN+rVV10 single point, 4 runs (12 atoms): from 7 s (5×5×5 k-mesh, light settings) to 12 s (288 k-points) on 16 vCPUs (AMD EPYC), summing to 42 s.", "r²SCAN+rVV10 relaxation, 2 runs (12 atoms, 5×5×5 k-mesh, spin-polarised, 4 steps): 18 to 20 s each on 16 vCPUs (AMD EPYC).", "r²SCAN+rVV10 single point with band energies (12 atoms, 180 k-points, bands at 241 k-points): 15 s on 16 vCPUs (AMD EPYC).", "r²SCAN+rVV10 single point with density of states (12 atoms, 4×4×4 k-mesh, 8×8×8 k-mesh for the density of states): 12 s on 16 vCPUs (AMD EPYC).", "r²SCAN+rVV10+SOC single point with density of states (12 atoms, 4×4×4 k-mesh, 8×8×8 k-mesh for the density of states): 43 s on 16 vCPUs (AMD EPYC).", "Together these used 42 vCPU-minutes."]}}